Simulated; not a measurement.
{"fragment": "Cl", "formula": "Cl", "covered_by": "Cl*, 12 in the cell, or 8.6 a nm²", "face": "Al₃Ta(110)", "about": "Part of a network of reactions for the thermal atomic layer deposition of Al3Ta on itself. The slab was cut from the crystal at rev-vdW-DF2's lattice (a = 3.846, c = 8.550 Å), and is 8.1 Å thick, with its lowest 57% of atoms held and Al outermost. In rev-vdW-DF2 it had the lowest surface energy of 23 endings of 9 low-index faces that aren't polar, each in its smallest cell, at chemical potentials midway between those of the film's equilibria with its two neighbouring solids. In rev-vdW-DF2's tests of this slab with Cl, CO and an adatom, a finer k-mesh than the energies' moved an energy of adsorption by up to 0.01 eV (0.7%), a wider cell (where the site was the same) by 0.01 eV (0.6%), and more held layers by 0.04 eV (2.3%), where the percentages are of those energies' mean size.", "method": "Plane-wave PAW DFT in our DFT code. rev-vdW-DF2 made the structures and vibrations, from starts that learned potentials proposed, and r²SCAN+rVV10, optB88-vdW and RPBE are single points on those structures. optB88-vdW is close kin to rev-vdW-DF2, so their agreement shows little. RPBE has no dispersion, so it binds large fragments too weakly, to the slab and to each other. A star marks what is adsorbed. Energies are electronic, with no zero-point energy unless they say so. PET-MAD ran with D3 dispersion. The slab is Al66Ta18, with its lowest 48 atoms held, in a cell of 1.40 nm² by 25 Å, with a dipole correction. Its k-mesh is 2×2 shifted for structures and 3×3 for energies, which are extrapolated from a Gaussian smearing of 0.2 eV. Each energy had a search for lower electronic states. rev-vdW-DF2's also tested for a magnet, and the other methods have spin only where it found one. In a bond or a structure the slab's atoms are marked (s) and the layer's (l), and z is from the slab's highest atom under the layer alone. Atoms count as bonded within 1.22 times the sum of their covalent radii plus 0.1 Å, and hollows of different stacking aren't told apart. Wavenumbers are with the slab held still, so by the reduced mass the stretch of a bond to one of its atoms is too low, by up to about half where that atom is much the lighter. The layer is held still too, so the stretch of a heavy atom's bond to one of its light atoms can be several times too low. The layer's copies are spectators, and whatever the equation names is added to them. Every structure has that same count, which stay whole on the slab but are arranged anew, and its energy is taken against the layer alone, as its own search arranged it, which needn't be the lowest way. What is added can squeeze the spectators into the rest of a small cell, which can cost more than on a wide face at this coverage. Only a metal atom that is added, bare or in a complex, may bond to spectators, and not if one of its ligands is their like. Any other bond to one counts as another species, and so as another step. Whether such a layer would form, or last at a process's temperature, isn't tested here.", "the_layer_alone_in_rev-vdW-DF2": {"copies_by_their_bonds": {"Cl to 2 Al": 7, "Cl to 2 Al and 1 Ta": 3, "Cl to 1 Al": 2}, "it_rebuilds_the_face": "It moves atoms of the slab by up to about 1.6 Å."}, "known_errors": ["Against 9 binding energies of H, O and small molecules on Ru, Rh and Ir, derived from measurements, the mean absolute error was 0.33 eV (29% of the mean size) in rev-vdW-DF2, 0.49 (43%) in r²SCAN+rVV10, 0.33 (29%) in optB88-vdW and 0.29 (25%) in RPBE. In rev-vdW-DF2, all of them were too strong. RPBE's error is mostly that of NH₃ and two alkanes, which it binds too weakly or not at all. In rev-vdW-DF2, 7 differences between them of over 0.2 eV (0.61 on average) were 25% off, and 100% had the right sign. So rev-vdW-DF2 missed our pass mark (0.2 eV and 25%, with differences under 50% off and 85% right in sign). Trends between faces are barely tested. No measured case had a halogen, a precursor or a large ligand, or was on Mo or a compound.", "That check is of clean faces. Among spectators only two values were checked, water's binding among O on Ru and CO's barrier to burning among O on Rh (with 0.44 of a layer, against the measured 0.5), and the mean absolute error was 0.18 eV (20% of the mean size) in rev-vdW-DF2, 0.33 (37%) in r²SCAN+rVV10, 0.18 (21%) in optB88-vdW and 0.27 (30%) in RPBE. These are too few for a pass.", "A lower arrangement may exist. A fragment that is no step's reactant has seldom had such a start.", "Of 161 random states and tops on covered faces, a search twice as long from another seed found one lower by over 0.1 eV for 29 (18%), by 1.12 eV at most, and only a higher one for 25. It found one for 1 of the 2 that had none.", "In 14 random cases with no spin in the narrower cells, VASP's r²SCAN+rVV10 gave the saddles' heights over their two ends within 0.008 eV of this program's on average (1.0% of their mean size), and 0.04 eV at worst."], "search": "The learned potential PET-MAD relaxed 118 starts, and then 64 changes to the lowest. Some were set aside, as one of the slab's atoms left its site (3 starts). Another learned potential relaxed the lowest again. DFT relaxed 5 of the proposed structures.", "reaction": "Cl(g) → Cl*", "its_energy_eV": {"covered": {"rev-vdW-DF2": -3.2, "r²SCAN+rVV10": -3.2, "optB88-vdW": -3.18, "RPBE": -2.41, "range": "0.79 eV, 26% of their mean size (0.02 eV without RPBE)", "signs": "agree"}, "clean": {"rev-vdW-DF2": -3.9, "r²SCAN+rVV10": -3.92, "optB88-vdW": -3.9, "RPBE": -3.54}}, "rise_from_the_clean_face_eV": {"rev-vdW-DF2": 0.7, "r²SCAN+rVV10": 0.72, "optB88-vdW": 0.72, "RPBE": 1.13, "range": "0.43 eV, 53% of their mean size (0.02 eV without RPBE)", "signs": "agree"}, "in_rev-vdW-DF2": {"bonded": "Cl to 1 Al", "bonded_on_the_clean_face": "Cl to 2 Al", "bonds_to_the_slab_Å": {"Cl1–Al(s)": [2.19]}, "bader_charge_e": -0.79, "work_function_eV": {"the_layer_alone": 5.16, "with_it": 5.07}, "to_the_nearest_spectators_Å": ["Cl1–Cl(l) 3.26", "Cl1–Cl(l) 3.31", "Cl1–Cl(l) 3.42"], "structure_Å": "Cl1 0.00 0.00 1.65; Al(s) 1.13 -0.84 -0.02; Cl(l) -2.62 1.37 0.26; Cl(l) 2.79 -1.76 1.39; Cl(l) 2.69 1.06 -0.18"}, "doubts": ["Some of these results are doubtful; see the notes after them."], "notes_on_the_results": {"doubts": ["Cl*, with the layer, moves an atom of the slab by about 1.52 Å, so it doesn't simply lie on the face as that was cut.", "In rev-vdW-DF2 1 of 5 starts of Cl* didn't stay as they were. The lowest of those moved an atom of the surface by 2.5 Å, 0.03 eV below the given state, which may be short-lived."]}, "run_times": ["a search for a fragment's layers with the learned potential PET-MAD (108 atoms): 2,797 s on 16 vCPUs (AMD EPYC).", "anneals by molecular dynamics, and relaxations with a learned potential, and not DFT (96 atoms): 98 s on one shared H100.", "relaxations with a learned potential, and not DFT, 2 runs (96 to 97 atoms): 1 to 2 s each on one shared H100.", "rev-vdW-DF2 relaxation of a slab in our DFT code, 9 runs (96 to 97 atoms): 67 to 276 s each on 16 vCPUs (AMD EPYC, Intel Xeon).", "rev-vdW-DF2 single point on a slab in our DFT code, with a search for lower electronic states, 4 runs (96 to 97 atoms): 73 to 333 s each on 16 vCPUs (AMD EPYC, Intel Xeon).", "a search for a fragment's poses with the learned potential PET-MAD (85 atoms): 75 s on 16 vCPUs (Intel Xeon).", "a search for a fragment's poses among spectators with the learned potential PET-MAD (97 atoms): 665 s on 16 vCPUs (AMD EPYC).", "r²SCAN+rVV10 single point on a slab in our DFT code, with a search for lower electronic states, 2 runs (96 to 97 atoms): 192 to 197 s each on 16 vCPUs (AMD EPYC).", "optB88-vdW single point on a slab in our DFT code, with a search for lower electronic states, 2 runs (96 to 97 atoms): 59 to 90 s each on 16 vCPUs (AMD EPYC).", "RPBE single point on a slab in our DFT code, with a search for lower electronic states, 2 runs (96 to 97 atoms): 45 to 46 s each on 16 vCPUs (AMD EPYC).", "rev-vdW-DF2 force constants of an adsorbate by finite differences in our DFT code (97 atoms): 109 s on 16 vCPUs (AMD EPYC)."]}